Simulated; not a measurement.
{"formula": "TlGdMo2O8", "space_group": "P-3m1", "property": "magnetic ordering temperature, exchange couplings and magnons", "method": {"name": "r²SCAN fit to collinear orders' energies, with a classical Monte Carlo", "program": "The DFT code and UppASD 6.0.2", "known_error": "Our tests had too few crystals with such spins to give its error."}, "notes": ["These values belong to the calculated collinear order, which may well not be the real one, and another order would have others.", "The couplings are from the energies of collinear orders, with the relaxed crystal held. 6 runs were made, in cells of up to 24 atoms. The k-meshes have 18 to 36 points.", "The model leaves out anisotropy, which can hold a collinear order against a small gain.", "The Curie–Weiss temperature is much rougher than an ordering temperature, and can have the wrong sign where couplings compete.", "A coupling's neighbours are the number of such pairs that an atom of its first site has, on average.", "With the same couplings, quantum spins S would have mean-field and Curie–Weiss temperatures (S + 1)/S times as large as these classical ones.", "The model leaves out the spins' dipolar energy, which matters where they order at a few kelvin.", "The values leave out spin–orbit coupling.", "The remaining notes are on the crystal's structure and ground state.", "In a wide-gap oxide of Ti, V, Nb, Ta, Mo or W, the gap in r²SCAN is typically 0 to 15% below the measured edge of absorption, by our tests.", "r²SCAN can choose the wrong magnetic order, or give one to a crystal that really has none."], "caution": "Some of these results are doubtful; see the notes after them.", "values": {"curie_temperature_K": null, "mean_field_temperature_K": null, "curie_weiss_temperature_K": -1.3, "model_keeps_the_order": false, "magnon_bandwidth_meV": null, "mean_spins_with_what_they_induce_μB": {"Gd": 7.0}, "chief_couplings": [{"pair": "Gd–Gd", "distance_Å": 6.02, "neighbours": 6, "J_meV": -0.05}]}, "structure": {"cell": {"a": 6.015, "c": 7.584}, "sites": [["Tl", "1a", 0, 0, 0], ["Gd", "1b", 0, 0, 0.5], ["Mo", "2d", "1/3", "2/3", 0.2359], ["O", "2d", "1/3", "2/3", 1.0091], ["O", "6i", 0.1716, 0.8284, 0.3128]], "relaxed_in": "r²SCAN", "starting_structure": "a calculated one from the Open Quantum Materials Database"}, "ground_state": {"method": "r²SCAN", "program": "dft", "energy_above_hull_meV_per_atom": 39, "magnetic_order": "ferromagnetic", "kind_of_order_is_decided_in_this_method": false}, "notes_on_the_results": {"notes": ["They are fitted to E = −Σ J e·e over pairs of unit vectors, so a positive J favours parallel spins. There are 2 couplings, out to 7.6 Å, which take in those of longer bonds. Of the couplings, 1 is too small to tell from none, and taken as none. The fit misses the energies by 0.00 meV per spin, where those energies span 0.22 meV per spin. One of the orders lies 0.22 meV per spin below the calculated order.", "All of one atom's couplings add up to: Gd −0.33 meV.", "Cooled in UppASD, the model ends in a spiral or canted state, 0.24 meV per spin below this order. In that state the Gd–Gd pairs at 6.02 Å that are parallel in this order have a mean cosine of −0.50.", "In a classical Monte Carlo (UppASD) the cooled state orders at 0.20 K, against 0.63 K in mean field. Since that state isn't the collinear order that was calculated, neither of its temperatures is given as a value. In one direction its order has next to no stiffness, since its layers or chains are hardly coupled or since couplings cancel, and a lone layer or chain of such spins never quite orders. So the Monte Carlo's figure is only an estimate: the temperature at which the order spreads across the finite sample that was simulated, or across one of its layers. Whether and where the real crystal orders would depend on its anisotropy and on quantum fluctuations, which are left out.", "The remaining notes are on the crystal's structure and ground state.", "The crystal lies 39 meV per atom above another structure of this formula, one from the Materials Project in space group Pbcn.", "The magnetic order is undecided, since the lowest states are too close to rank with confidence.", "The gap depends on the order: in r²SCAN and on the same k-points, another state, with opposed spins and no net moment, has a gap that is 0.08 eV wider."]}, "run_times": {"this_property": ["r²SCAN single point, 2 runs (24 atoms, 24 k-points, spin-polarised): 5 to 12 s each on 16 vCPUs.", "r²SCAN single point, 4 runs (24 atoms, spin-polarised): from 12 s to 19 s (both of those: 36 k-points) on 4 vCPUs (AMD EPYC), summing to 64 s.", "UppASD, classical Heisenberg Monte Carlo temperature scan with the model's ground state (1 spin and 3 couplings per cell, supercells of some thousands of spins): 40 s on 16 vCPUs (Intel Xeon).", "Together these used 19 vCPU-minutes."]}}